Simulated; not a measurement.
{"formula": "YSn3S6", "space_group": "P2_1/m", "property": "orbital make-up of the electronic states", "method": {"name": "r²SCAN, with Löwdin's projections of the states", "program": "our DFT code", "known_error": "In our tests on 61 crystals, our DFT code and VASP agreed within 0.05 eV on a centre and 1 point on a share nine times in ten, but another choice of orbitals often changes a share by 10 to 60% of itself, and typically moves a centre by 0.1 eV, or by 0.3 for an early metal's d and 0.7 for a metal's p."}, "notes": ["Our DFT code projects the states on free atoms' orbitals, made orthogonal by Löwdin's method, and our own script averages over energy, so counts and shares are approximate.", "A shell's centre is the mean energy of the middle 80% of its filled states, over all its element's atoms, and its marks are the means around their 10% and 90% points. Its count includes its share of the bonds, so a formally empty shell has one too.", "Energies are from the Fermi level, and states are counted down to −17 eV. A shell may have gaps between its marks, so its centre is a mean and needn't be a level. Weight in a distant band can pull a mark far out, and the centre too.", "Densities of states are of both spins, and are converged to about 5%, except beside narrow peaks and in dips. Those at the Fermi level are averaged over about 0.1 eV, so beside a steep edge they take in its tail.", "The rest of the states lies in shells that aren't named, such as most elements' outer s, or in no orbital, as between the atoms. Most metals' empty p shells aren't projected on, so their neighbours' counts and shares take in part of that weight.", "The d shell of Y is wide enough to take in part of the neighbours' states, so its weight in the filled states and at the Fermi level can be too high.", "These states are calculated without spin–orbit coupling, which would split Sn 5p."], "structure": {"cell": {"a": 11.257, "b": 3.831, "c": 12.776, "beta": 118.07}, "sites": [["Y", "2e", 0.221, 0.25, 0.0668], ["Sn", "2e", 0.3711, 0.25, 0.5143], ["Sn", "2e", 0.6294, 0.25, 0.1492], ["Sn", "2e", 0.9424, 0.25, 0.7449], ["S", "2e", 0.102, 0.25, 0.4017], ["S", "2e", 0.2037, 0.25, 0.8248], ["S", "2e", 0.5852, 0.25, 0.9272], ["S", "2e", 0.6239, 0.25, 0.3517], ["S", "2e", 0.7307, 0.25, 0.7592], ["S", "2e", 0.9783, 0.25, 0.0865]], "relaxed_in": "r²SCAN", "starting_structure": "a calculated one from the Alexandria database"}, "values": {"filled_shells": {"Y 4d": {"electrons_per_atom": 1.7, "centre_eV": null, "lower_mark_eV": null, "upper_mark_eV": -1.8}, "Sn 5s": {"electrons_per_atom": 1.5, "centre_eV": -7.04, "lower_mark_eV": -12.7, "upper_mark_eV": -1.1}, "Sn 5p": {"electrons_per_atom": 1.8, "centre_eV": null, "lower_mark_eV": null, "upper_mark_eV": -2.1}, "S 3p": {"electrons_per_atom": 4.6, "centre_eV": -3.3, "lower_mark_eV": -6.2, "upper_mark_eV": -1.6}}, "states_at_the_fermi_level_per_eV_per_atom": 0.28, "mean_states_per_eV_per_atom_in_ranges_from_the_fermi_level": {"−1.5 to 0 eV": 0.18, "−0.3 to 0 eV": 0.23, "0 to 0.3 eV": 0.2, "0 to 1.5 eV": 0.2}, "shares_at_the_fermi_level_percent": {"S 3p": 48, "Sn 5s": 29, "Sn 5p": 9, "Y 4d": 7, "the rest": 6}, "states_at_the_fermi_level_per_eV_per_atom_of_its_element": {"Y 4d": 0.19, "Sn 5s": 0.27, "Sn 5p": 0.088, "S 3p": 0.23}}, "ground_state": {"method": "r²SCAN", "program": "our DFT code", "energy_above_hull_meV_per_atom": 90, "magnetic_order": "none"}, "notes_on_the_results": {"notes": ["Part of Y 4d lies far down, among the s bands, which pull its lower mark down to −13.1 eV, and can pull its centre too, which comes out at −4.46 eV, so neither is given as a value.", "Part of Sn 5p lies far down, among the s bands, which pull its lower mark down to −13.6 eV, and can pull its centre too, which comes out at −5.92 eV, so neither is given as a value.", "Within 1.5 eV of the Fermi level the density of states, per eV and atom and averaged over about 0.1 eV, is highest (0.54) at the lower end of that range. Within 1.5 eV of the Fermi level it is lowest (0.010) at −0.65 eV."]}, "run_times": {"this_property": ["Our DFT code, r²SCAN single point with density of states (20 atoms, 144 k-points, 714-point k-mesh for the density of states): 87 s on 16 vCPUs (AMD EPYC)."]}}